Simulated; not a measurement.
{"formula": "Sr2TiO3F2", "space_group": "P4/nmm", "property": "refractive index and optical absorption", "method": {"name": "r²SCAN by independent particles, moved to HSE06's gap, without excitons, local fields, phonons or spin–orbit coupling", "program": "dft", "known_error": "In our tests on 54 crystals with direct gaps over 1.2 eV, it missed the refractive index measured below the gap by 3% on average, while Abbe numbers were about a quarter too high, and absorption near the edge was often only half the measured."}, "notes": ["The onsets share the error of HSE06's gap. In our tests on 25 oxides of early transition metals to which it gave 2 to 4 eV, HSE06 missed the measured gap, mostly an edge of absorption, by 0.4 eV on average, and was usually too wide.", "The remaining notes are on the crystal's structure and ground state.", "The gap in r²SCAN is typically 20 to 30% too narrow, by our tests."], "values": {"refractive_index_at_long_wavelengths": 1.82, "electronic_permittivity": 3.3, "refractive_index_at_589_nm": 1.85, "refractive_index_at_589_nm_by_polarisation": {"across c": 1.85, "along c": 1.84}, "birefringence_at_long_wavelengths": 0.002, "birefringence_at_589_nm": 0.011, "abbe_number": 34, "onset_of_direct_absorption_at_1_per_μm_eV": 4.71, "onset_above_band_gap_eV": 0.75, "onset_of_direct_absorption_at_10_per_μm_eV": 4.76, "direct_absorption_at_589_nm_per_μm": 0, "efficiency_of_an_ideal_solar_cell_0.5_μm_thick_by_direct_absorption_percent": 0.0}, "structure": {"origin_choice": 2, "cell": {"a": 3.778, "c": 15.689}, "sites": [["Sr", "2c", 0.25, 0.25, 0.0967], ["Sr", "2c", 0.25, 0.25, 0.3966], ["Ti", "2c", 0.25, 0.25, 0.7371], ["O", "2c", 0.25, 0.25, 0.8483], ["O", "4f", 0.75, 0.25, 0.2948], ["F", "2a", 0.75, 0.25, 0], ["F", "2c", 0.25, 0.25, 0.5566]], "relaxed_in": "r²SCAN", "starting_structure": "a calculated one from the Materials Cloud three-dimensional crystals database, as copied in the data set Massive Atomic Diversity"}, "ground_state": {"method": "r²SCAN", "program": "dft", "energy_above_hull_meV_per_atom": 75, "magnetic_order": "none"}, "notes_on_the_results": {"notes": ["Every transition is moved up by 1.23 eV, which makes the least direct gap 4.71 eV, as in HSE06. The band gap in HSE06 is 3.96 eV, and without phonons nothing is absorbed between the two.", "The transition across r²SCAN's least direct gap, at Z, is allowed: its Kane energy 2|p|²/m is 2.8 eV, as a mean over polarisations (4.1 across c and 0.00 along c). Several states lie at each end, and the Kane energy is summed over those at one end.", "Some polarisation reaches 1 per μm at 4.71 eV, and at 6.10 eV all of them do, a spread of 1.39 eV. By axis, it is first reached at 4.71 eV across c and 6.10 eV along c.", "Up to 12 eV, the mean ε₂, smoothed, has peaks of 4.1 at 6.7 eV, 3.8 at 7.8 eV, 4.1 at 9.1 eV and 3.5 at 10.6 eV."]}, "run_times": {"this_property": ["HSE06 single point with band energies (16 atoms, 36 k-points, bands at 2 k-points): 47 s on 16 vCPUs (AMD EPYC).", "r²SCAN single point with independent-particle optics, 2 runs (16 atoms, 72 k-points): 8 s (1 k-point for the optics, 56 empty bands) and 94 s (79 empty bands) on 4 vCPUs (AMD EPYC).", "Together these used 19 vCPU-minutes."]}}